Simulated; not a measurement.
{"fragment": "MoF5", "formula": "MoF5", "covered_by": "H*, 12 in the cell, or 10.7 a nm²", "face": "Mo(110)", "about": "Part of a network of reactions for the thermal atomic layer deposition of Mo on itself. The slab was cut from the crystal at rev-vdW-DF2's lattice (a = 3.149 Å), and is 6.7 Å thick, with its lowest 50% of atoms held. In rev-vdW-DF2's tests of this slab with Cl, CO and an adatom, a finer k-mesh than the energies' moved an energy of adsorption by up to 0.03 eV (1.5%), a wider cell (where the site was the same) by 0.02 eV (0.8%), and more held layers by 0.02 eV (0.9%), where the percentages are of those energies' mean size. ", "method": "Plane-wave PAW DFT in our DFT code. rev-vdW-DF2 made the structures and vibrations, from starts that learned potentials proposed, and r²SCAN+rVV10, optB88-vdW and RPBE are single points on those structures. optB88-vdW is close kin to rev-vdW-DF2, so their agreement shows little. RPBE has no dispersion, so it binds large fragments too weakly, to the slab and to each other. A star marks what is adsorbed. Energies are electronic, with no zero-point energy unless they say so. PET-MAD ran with D3 dispersion. The slab is Mo64, with its lowest 32 atoms held, in a cell of 1.12 nm² by 25 Å, with a dipole correction. Its k-mesh is 2×2 shifted for structures and 3×3 for energies, which are extrapolated from a Gaussian smearing of 0.2 eV. Each energy had a search for lower electronic states. rev-vdW-DF2's also tested for a magnet, and the other methods have spin only where it found one. In a bond or a structure the slab's atoms are marked (s) and the layer's (l), and z is from the slab's highest atom under the layer alone. Atoms count as bonded within 1.22 times the sum of their covalent radii plus 0.1 Å, and hollows of different stacking aren't told apart. Wavenumbers are with the slab held still, so by the reduced mass the stretch of a bond to one of its atoms is too low, by up to about half where that atom is much the lighter. The layer is held still too, so the stretch of a heavy atom's bond to one of its light atoms can be several times too low. The layer's copies are spectators, and whatever the equation names is added to them. Every structure has that same count, which stay whole on the slab but are arranged anew, and its energy is taken against the layer alone, as its own search arranged it, which needn't be the lowest way. What is added can squeeze the spectators into the rest of a small cell, which can cost more than on a wide face at this coverage. Only a metal atom that is added, bare or in a complex, may bond to spectators, and not if one of its ligands is their like. Any other bond to one counts as another species, and so as another step. Whether such a layer would form, or last at a process's temperature, isn't tested here.", "the_layer_alone_in_rev-vdW-DF2": {"copies_by_their_bonds": {"H to 3 Mo": 12}}, "known_errors": ["Against 9 binding energies of H, O and small molecules on Ru, Rh and Ir, derived from measurements, the mean absolute error was 0.33 eV (29% of the mean size) in rev-vdW-DF2, 0.49 (43%) in r²SCAN+rVV10, 0.33 (29%) in optB88-vdW and 0.29 (25%) in RPBE. In rev-vdW-DF2, all of them were too strong. RPBE's error is mostly that of NH₃ and two alkanes, which it binds too weakly or not at all. In rev-vdW-DF2, 7 differences between them of over 0.2 eV (0.61 on average) were 25% off, and 100% had the right sign. So rev-vdW-DF2 missed our pass mark (0.2 eV and 25%, with differences under 50% off and 85% right in sign). Trends between faces are barely tested. No measured case had a halogen, a precursor or a large ligand, or was on Mo or a compound.", "In all 26 whole reactions that were checked against tabulated enthalpies (of metal halides, carbonyls and RuO₄), all four methods put the way from the gaseous precursor to the film too far uphill, by a mean 1.6 to 1.9 eV a molecule (47% to 57% of the mean size). Their spread doesn't show this error, and how it's shared among the steps is unknown.", "That check is of clean faces. Among spectators only two values were checked, water's binding among O on Ru and CO's barrier to burning among O on Rh (with 0.44 of a layer, against the measured 0.5), and the mean absolute error was 0.18 eV (20% of the mean size) in rev-vdW-DF2, 0.33 (37%) in r²SCAN+rVV10, 0.18 (21%) in optB88-vdW and 0.27 (30%) in RPBE. These are too few for a pass.", "A lower arrangement may exist. A fragment that is no step's reactant has seldom had such a start.", "Of 161 random states and tops on covered faces, a search twice as long from another seed found one lower by over 0.1 eV for 29 (18%), by 1.12 eV at most, and only a higher one for 25. It found one for 1 of the 2 that had none.", "In 14 random cases with no spin in the narrower cells, VASP's r²SCAN+rVV10 gave the saddles' heights over their two ends within 0.008 eV of this program's on average (1.0% of their mean size), and 0.04 eV at worst."], "search": "The learned potential PET-MAD relaxed 56 starts, and then 32 changes to the lowest. The starts brought the free molecule down onto the layer or into a hole in it, or took its poses from the clean face, so a lower form may lie behind a barrier. Some were set aside, as it broke up (2 starts). Another learned potential relaxed the lowest again. DFT relaxed 5 of the proposed structures.", "reaction": "MoF5(g) → MoF5*", "its_energy_eV": {"covered": {"rev-vdW-DF2": -3.18, "r²SCAN+rVV10": -3.63, "optB88-vdW": -3.23, "RPBE": -1.47, "range": "2.16 eV, 75% of their mean size (0.45 eV without RPBE)", "signs": "agree"}, "clean": {"rev-vdW-DF2": -4.0, "r²SCAN+rVV10": -4.52, "optB88-vdW": -4.08, "RPBE": -2.62}}, "rise_from_the_clean_face_eV": {"rev-vdW-DF2": 0.83, "r²SCAN+rVV10": 0.89, "optB88-vdW": 0.85, "RPBE": 1.15, "range": "0.32 eV, 34% of their mean size (0.06 eV without RPBE)", "signs": "agree"}, "entrance": "PET-MAD pressed the molecule through the layer onto the slab and lifted it off in several ways, and DFT relaxed only the highest point of the lowest one or two, with the height of its centre held and springs that keep its bonds from stretching far, which can raise it. A point whose layer then moved by over 0.8 Å is passed over, so the easiest way in may be lower. It lay 2.1 Å from the slab, and at -0.85 eV against the free molecule in rev-vdW-DF2. So no clear barrier over the gas was seen, but the potential may hide one further in. In rev-vdW-DF2 it takes 0.6 eV/Å to hold it there, so it's on a steep slope, and the top lies elsewhere.", "in_rev-vdW-DF2": {"bonded": "Mo to 4 Mo; F to 1 Mo (×3); F to 2 Mo", "bonded_on_the_clean_face": "Mo to 4 Mo; F to 1 Mo (×4)", "bonds_to_the_slab_Å": {"Mo1–Mo(s)": [2.49, 2.94, 3.01, 3.17], "F2–Mo(s)": [2.3], "F3–Mo(s)": [2.21, 2.22], "F4–Mo(s)": [2.1], "F5–Mo(s)": [2.19]}, "own_bonds_Å": {"Mo1–F2": 1.96, "Mo1–F3": 2.31, "Mo1–F4": 2.02, "Mo1–F5": 2.03, "Mo1–F6": 1.87}, "bader_charge_e": -1.56, "bader_charges_e": {"Mo1": 1.68, "F2": -0.65, "F3": -0.69, "F4": -0.66, "F5": -0.66, "F6": -0.58}, "work_function_eV": {"the_layer_alone": 4.84, "with_it": 5.34}, "wavenumbers_cm-1": "69 91 115 136 154 180 193 237 246 267 305 331 345 354 421 466 513 631", "to_the_nearest_spectators_Å": ["F5–H(l) 2.27", "F3–H(l) 2.30", "F5–H(l) 2.37"], "structure_Å": "Mo1 0.00 0.00 2.18; F2 1.30 -1.46 2.26; F3 2.10 0.88 1.79; F4 -1.16 -1.65 2.13; F5 -1.88 0.77 2.27; F6 0.23 1.42 3.38; Mo(s) -1.13 -1.66 0.02; Mo(s) -1.96 0.94 0.09; Mo(s) 1.60 -1.65 -0.01; Mo(s) 0.75 1.00 0.03; Mo(s) 3.45 0.94 0.04; H(l) -3.58 -0.07 1.03; H(l) 1.17 2.85 1.07; H(l) -1.56 2.78 1.07"}, "doubts": ["Some of these results are doubtful; see the notes after them."], "notes_on_the_results": {"doubts": ["In rev-vdW-DF2 2 of 5 starts of MoF5* didn't stay as they were. The lowest of those became MoF4* + F*, 0.18 eV below the given state, which may be short-lived.", "In rev-vdW-DF2 4 of 5 starts of MoF5* on the clean face didn't stay as they were. The lowest of those became MoF4* + F*, 0.76 eV below the given state, which may be short-lived.", "On PET-MAD 55 of 64 starts of MoF5* on the clean face broke up, so it may split as it lands. Its state is only the lowest that stayed whole."]}, "run_times": ["a search for a fragment's layers with the learned potential PET-MAD (90 atoms): 822 s on 16 vCPUs (AMD EPYC).", "anneals by molecular dynamics, and relaxations with a learned potential, and not DFT (76 atoms): 95 s on one shared H100.", "relaxations with a learned potential, and not DFT, 2 runs (76 to 82 atoms): 1 to 2 s each on one shared H100.", "rev-vdW-DF2 relaxation of a slab in our DFT code, 9 runs (76 to 82 atoms): 32 to 944 s each on 16 vCPUs (AMD EPYC, Intel Xeon).", "rev-vdW-DF2 single point on a slab in our DFT code, with a search for lower electronic states, 7 runs (76 to 82 atoms): 19 to 486 s each on 16 vCPUs (AMD EPYC).", "a search for a fragment's poses with the learned potential PET-MAD (70 atoms): 391 s on 16 vCPUs (AMD EPYC).", "a search for a fragment's poses among spectators with the learned potential PET-MAD (82 atoms): 624 s on 16 vCPUs (AMD EPYC).", "r²SCAN+rVV10 single point on a slab in our DFT code, with a search for lower electronic states, 4 runs (76 to 82 atoms): 155 to 385 s each on 16 vCPUs (AMD EPYC, Intel Xeon).", "optB88-vdW single point on a slab in our DFT code, with a search for lower electronic states, 4 runs (76 to 82 atoms): 36 to 516 s each on 16 vCPUs (AMD EPYC, Intel Xeon).", "RPBE single point on a slab in our DFT code, with a search for lower electronic states, 4 runs (76 to 82 atoms): 33 to 423 s each on 16 vCPUs (AMD EPYC, Intel Xeon).", "rev-vdW-DF2 force constants of an adsorbate by finite differences in our DFT code (82 atoms): 672 s on 16 vCPUs (AMD EPYC).", "rev-vdW-DF2 relaxation with a molecule's height held in our DFT code, with the learned potential PET-MAD choosing the steps, 2 runs (82 atoms): 334 to 587 s each on 16 vCPUs (Intel Xeon)."]}